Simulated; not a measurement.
{"formula": "Ba6As2PCl3", "space_group": "C2/m", "property": "effective masses", "method": {"name": "r²SCAN+rVV10 without spin–orbit coupling or phonons, as the bare bands' conductivity masses, averaged over each edge's carriers at 300 K", "program": "The DFT code and BoltzTraP2 26.3.1", "known_error": "We have no test on bands as narrow as its holes', whose masses depend strongly on the functional, and whose real carriers often hop as small polarons, while in our tests the electrons' masses of 12 semiconductors were 8% off HSE06's."}, "notes": ["A carrier's mass is the harmonic mean over directions.", "The distance to the next band is the least at one k-point, among the states within 0.1 eV of the edge.", "Coordinates of k are in the reciprocal axes of the conventional cell.", "The remaining notes are on the crystal's structure and ground state.", "The gap in r²SCAN+rVV10 is typically 20 to 30% too narrow, by our tests."], "values": {"electron_mass_mₑ": 0.47, "electron_masses_by_direction_mₑ": {"at 2° from the normal to the ab plane": 0.45, "across that direction": 0.48}, "electron_density_of_states_mass_mₑ": 1.1, "effective_density_of_conduction_states_at_300_K_per_cm3": 3e+19, "conduction_bottom_at": "zone-boundary point k = (0.5, 0.5, −0.5)", "distance_to_the_next_conduction_band_eV": 0.45, "hole_mass_mₑ": 4.7, "hole_masses_by_direction_mₑ": {"at 6° from a": 3.2, "along b": 3.6, "at 6° from the normal to the ab plane": 16}, "hole_density_of_states_mass_mₑ": 7.8, "effective_density_of_valence_states_at_300_K_per_cm3": 5.5e+20, "valence_top_at": "near k = (0.67, 0, −0.33)", "distance_to_the_next_valence_band_eV": 0.0}, "structure": {"cell": {"a": 8.14, "b": 14.1, "c": 7.908, "beta": 110.07}, "sites": [["Ba", "4i", 0.2525, 0, 0.7706], ["Ba", "8j", 0.2413, 0.1645, 0.2303], ["As", "4g", 0, 0.3333, 0], ["P", "2a", 0, 0, 0], ["Cl", "2d", 0, 0.5, 0.5], ["Cl", "4h", 0, 0.1668, 0.5]], "relaxed_in": "r²SCAN+rVV10", "starting_structure": "a calculated one from the Alexandria database"}, "ground_state": {"method": "r²SCAN+rVV10", "program": "dft", "energy_above_hull_meV_per_atom": 0, "magnetic_order": "none"}, "run_times": {"this_property": ["r²SCAN+rVV10 single point with band energies, 6 runs (12 atoms, 3×3×3 k-mesh): from 13 s (bands at 46 k-points) to 39 s (bands at 320 k-points) on 16 vCPUs, summing to 2.7 min.", "r²SCAN+rVV10 single point with band energies (12 atoms, 3×3×3 k-mesh, bands at 1 k-point): 13 s on 4 vCPUs (Intel Xeon).", "BoltzTraP2, band interpolation and Boltzmann transport (12 atoms, 10 bands, 807 irreducible k-points): 25 s on 4 vCPUs (AMD EPYC).", "Together these used 46 vCPU-minutes."]}}